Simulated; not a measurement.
{"formula": "V2CAs", "space_group": "P6_3/mmc", "property": "sound speeds, the Debye temperature, and rough estimates of the thermal conductivity", "method": {"name": "Christoffel's equation for sound, starting from the crystal as relaxed in LDA", "program": "dft", "run_in": "LDA", "by_quantity": ["Debye temperature, longitudinal speed of sound, transverse speed of sound: LDA, from the elastic constants"], "in_general": "The elastic constants, from strained cells in the ground state's own method, give the speeds and the Debye temperature. Cahill's model gives the conductivity of a glass, and Slack's formula a rough one for the crystal, with no scattering calculated and the anharmonicity guessed from Poisson's ratio. In our test on 51 measured crystals, with r²SCAN's elastic constants, Slack's was typically off by a factor of 2.6, either way. The ground state's own program gives the stresses. Our own scripts fit the elastic constants to them, and apply the published formulas."}, "structure": {"cell": {"a": 3.049, "c": 11.188}, "sites": [["V", "4f", "1/3", "2/3", 0.5915], ["C", "2a", 0, 0, 0], ["As", "2c", "1/3", "2/3", 0.25]], "relaxed_in": "LDA", "starting_structure": "a calculated one from the Materials Project"}, "values": {"longitudinal_sound_speed_of_a_polycrystal_in_km/s": 7.7, "shear_sound_speed_of_a_polycrystal_in_km/s": 4.39, "Debye_mean_of_the_sound_speeds_in_km/s": 4.84, "highest_sound_speed_in_any_direction_in_km/s": 8.19, "lowest_sound_speed_in_any_direction_in_km/s": 3.63, "acoustic_impedance_of_a_polycrystal_in_MRayl": 53.6, "Debye_temperature_from_the_elastic_constants_in_K": 643, "least_lattice_thermal_conductivity_at_300_K_by_Cahill's_model_in_W/(m_K)": 1.4, "lattice_thermal_conductivity_at_300_K_by_Slack's_formula_in_W/(m_K)": null}, "notes_on_the_results": {"notes": ["Sound, from the elastic constants by the DFT code's LDA: in a polycrystal 7.70 km/s lengthwise and 4.39 in shear, from a bulk modulus of 234 GPa, a shear modulus of 134 GPa and a density of 6.96 g/cm³. Its acoustic impedance is 53.6 MRayl.", "The three waves' speeds in km/s are 7.33, 5.25 and 4.15 along a; 7.18, 5.25 and 5.25 along c. Over all directions they range from 3.63 to 8.19.", "Debye temperature: 643 K, from a mean speed of 4.84 km/s, which is over the single crystal's directions and weights the slowest waves most.", "Cahill's model gives 1.40 W/(m K) at 300 K for the conductivity that its lattice would have as a glass, which is roughly the least that it could have.", "In LDA it is a metal, whose electrons carry and scatter heat, so Slack's estimate is left out."]}, "run_times": {"this_calculation": ["LDA relaxation in a fixed cell for the elastic constants, 4 runs (8 atoms, 2,904 k-points): from 13 s (3 steps) to 42 s (5 steps) on 16 vCPUs, summing to 1.8 min."]}}